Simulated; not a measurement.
{"formula": "CdCr2S4", "space_group": "Fd-3m", "property": "lattice thermal conductivity", "of": {"temperature_K": 300}, "method": {"name": "the phonons' Boltzmann equation with three-phonon, four-phonon and isotope scattering but none by spins, and wave-like tunnelling between branches, on forces from r²SCAN", "program": "The DFT code, phono3py 4.13 and FourPhonon 1.3, with our own scripts for the force constants", "known_error": "In our test of r²SCAN near 300 K on 44 crystals that are bonded in three dimensions, it lay typically 13% above single crystals' measured values and 50% above polycrystals', and one in ten was off by a factor of 2. None of those was a metal or a magnet, or held hydrogen."}, "notes": ["The conductivity is a mean over directions, for the perfect lattice as it is at 0 K, whether or not that survives to this temperature.", "The force constants were fitted to the forces in 44 randomly displaced supercells, with Born charges found by perturbation theory with PBEsol+U, on the crystal as relaxed in that, with a U of 2.8 eV on Cr.", "The forces are those of the ferromagnetic state that was calculated, at 0 K. Heat that the spins carry is left out, and so is their scattering of phonons. That scattering would lower the lattice's part, above all where the spins are disordered. In our test at 300 K, MnF₂, MnO and MnTe, and NiO and Fe₂O₃ with a U, came out at 0.7 to 1.4 times their measured conductivities, but Cr₂O₃ at 3.4 times.", "The strongest bonds set the cubic forces' share, which says little of a loosely held atom.", "The carriers' medians are weighted by the heat that each mode carries, and that of the free path needn't be the product of the other two. These medians follow whichever modes still carry the heat, so more scattering can raise them.", "Branches are counted from the lowest at each wavevector.", "The phonons' mesh has 729 wavevectors, and a listed mode's share of the heat is that of all its equivalent wavevectors together. The modes nearest Γ also stand for the longer waves that the mesh misses, so their shares, and those of the lowest frequencies, depend on the mesh.", "Tunnelling between branches is in the conductivity, and is left out of the shares of the heat and of the medians.", "The crystal is taken as perfectly ordered, and any mixing of its elements on one kind of site, as in a solid solution, would usually lower the conductivity, and greatly if their masses differ widely.", "The heat capacity and the diffusivity too are the vibrations' alone.", "Wavevectors q are in the reciprocal axes of the conventional cell.", "The remaining notes are on the crystal's structure and ground state.", "r²SCAN can choose the wrong magnetic order, or give one to a crystal that really has none."], "caution": "The crystal's structure or ground state is in some doubt; see the notes after the results.", "values": {"conductivity_W_per_m_K": 13, "isotopically_pure_conductivity_W_per_m_K": 13, "conductivity_in_100_nm_grains_W_per_m_K": 6.3, "frequency_below_which_heat_is_carried_in_100_nm_grains_cm-1": {"50%": 91, "90%": 201}, "percent_of_heat_by_the_lowest_three_branches_in_100_nm_grains": 48, "lattice_thermal_diffusivity_mm2_per_s": 6.9, "isochoric_heat_capacity_MJ_per_m3_K": 1.89, "heat_carriers": {"median_free_path_nm": 120, "median_speed_km_per_s": 2.7, "median_lifetime_ps": 41, "percent_of_heat_capacity_that_carries_half_the_heat": 0.83}, "frequency_below_which_heat_is_carried_cm-1": {"50%": 50, "90%": 163}, "percent_of_heat_by_frequency_cm-1": {"0 to 25": 16, "25 to 50": 35, "50 to 75": 20, "75 to 100": 3, "100 to 125": 2, "125 to 150": 9, "150 to 175": 5, "175 to 200": 4, "200 to 225": 2, "over 225": 3}, "percent_of_heat_by_branch": {"1": 23, "2": 28, "3": 22, "4": 1, "5": 1, "6": 0, "7 to 42": 26}, "modes_that_carry_the_most_heat": [{"branch": 3, "at": "q = (1/9, 1/9, 1/9)", "equivalent_wavevectors": 8, "frequency_cm-1": 37, "speed_km_per_s": 5.7, "lifetime_ps": 120, "percent_of_heat": 9.4}, {"branch": 2, "at": "q = (2/9, 0, 0)", "equivalent_wavevectors": 6, "frequency_cm-1": 23, "speed_km_per_s": 3.1, "lifetime_ps": 250, "percent_of_heat": 4.1}, {"branch": 1, "at": "q = (2/9, 0, 0)", "equivalent_wavevectors": 6, "frequency_cm-1": 23, "speed_km_per_s": 3.1, "lifetime_ps": 250, "percent_of_heat": 4.1}, {"branch": 2, "at": "q = (1/3, 1/9, 1/9)", "equivalent_wavevectors": 24, "frequency_cm-1": 36, "speed_km_per_s": 2.8, "lifetime_ps": 97, "percent_of_heat": 3.8}, {"branch": 2, "at": "q = (2/9, 2/9, 0)", "equivalent_wavevectors": 12, "frequency_cm-1": 33, "speed_km_per_s": 3.1, "lifetime_ps": 130, "percent_of_heat": 3.5}, {"branch": 3, "at": "q = (2/9, 0, 0)", "equivalent_wavevectors": 6, "frequency_cm-1": 38, "speed_km_per_s": 5.2, "lifetime_ps": 76, "percent_of_heat": 3.4}, {"branch": 3, "at": "q = (2/9, 2/9, 0)", "equivalent_wavevectors": 12, "frequency_cm-1": 57, "speed_km_per_s": 5.0, "lifetime_ps": 46, "percent_of_heat": 3.2}, {"branch": 2, "at": "q = (1/9, 1/9, 1/9)", "equivalent_wavevectors": 8, "frequency_cm-1": 17, "speed_km_per_s": 2.6, "lifetime_ps": 190, "percent_of_heat": 3.1}], "heat_capacity_weighted_anharmonic_linewidth_percent_of_frequency": 0.59, "cubic_forces_at_classical_thermal_displacements_percent_of_harmonic": 16, "four_phonon_percent_of_heat_carrying_phonons_scattering": 6, "tunnelling_percent_of_conductivity": 3}, "structure": {"origin_choice": 2, "cell": {"a": 10.284}, "sites": [["Cd", "8a", 0.125, 0.125, 0.125], ["Cr", "16d", 0.5, 0.5, 0.5], ["S", "32e", 0.2652, 0.2652, 0.2652]], "relaxed_in": "r²SCAN", "starting_structure": "a measured one from the Crystallography Open Database"}, "ground_state": {"method": "r²SCAN", "program": "dft", "energy_above_hull_meV_per_atom": 0, "magnetic_order": "ferromagnetic"}, "notes_on_the_results": {"notes": ["The conductivity would be 6% higher without four-phonon scattering, and 1% lower in the relaxation-time approximation.", "Our own correction for the longest sound waves, which phono3py's mesh samples poorly, gives 13% of the conductivity.", "The grains' walls are taken to scatter every phonon. The conductivity in grains includes 0.27 W/(m K) of tunnelling, which was calculated again with the walls' scattering added to the modes' widths.", "By the fitted force constants, the lowest optical mode at Γ is 96 cm⁻¹, with 92% of its kinetic energy on Cd; and the lowest mode of the waves that double the cell, at L, is 59 cm⁻¹, moving the atoms mostly across the wavevector, with 41% of its kinetic energy on Cd, 33% on S and 26% on Cr. A mode can be low because its atoms are heavy, so these shares needn't show which atom is held most loosely.", "A separate calculation of its harmonic spectrum, by frozen waves, found no imaginary mode at its own wavevectors.", "The remaining notes are on the crystal's structure and ground state.", "The gap depends on the magnetic order: on the k-points of the final runs in r²SCAN, an order with opposed spins at +12.9 meV per Cr has a gap about 0.5 eV wider than the given order's.", "Without a U, the gap in r²SCAN of a compound with moments on an open d shell can be several times too narrow."]}, "run_times": {"this_property": ["Drawing of randomly displaced supercells: 1 s on 4 vCPUs (AMD EPYC).", "r²SCAN single point, 48 runs (spin-polarised): from 14 s (42 atoms, 9 k-points) to 71 s (70 atoms, 16 k-points) on 16 vCPUs (AMD EPYC), summing to 25 min.", "PBEsol+U single point, 2 runs (14 atoms, spin-polarised): 7 s (4×4×4 k-mesh) and 12 s (5×5×5 k-mesh) on 4 vCPUs (AMD EPYC).", "PBEsol+U relaxation (14 atoms, 4×4×4 k-mesh, spin-polarised, 5 steps): 17 s on 4 vCPUs (AMD EPYC).", "PBEsol+U single point with band energies, 3 runs (14 atoms, 5×5×5 k-mesh, spin-polarised): from 14 s (bands at 11 k-points) to 18 s (bands at 21 k-points) on 4 vCPUs (AMD EPYC), summing to 47 s.", "PBEsol+U DFPT permittivity and Born charges with their ground state (14 atoms, 5×5×5 k-mesh, further k-points of its own for the field's response, spin-polarised): 34 s on 16 vCPUs (AMD EPYC).", "phono3py and FourPhonon, phonon Boltzmann transport with three-phonon scattering and randomly sampled four-phonon processes, after a fit of force constants to given forces (14 atoms, 729 three-phonon q-points): 87 s on 16 vCPUs (AMD EPYC).", "Together these used 7.2 vCPU-hours."]}}